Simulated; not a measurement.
{"formula": "Zr2Co3Cu", "space_group": "P6_3/mmc", "property": "relaxed structure and formation energy", "method": {"name": "r²SCAN", "program": "dft", "known_error": "On magnetic metals in our tests, it missed measured formation enthalpies by 0.08 eV per atom and volumes by 2% on average. Its competing phases and elements may have used any of our builds. Put on one zero, their energies agreed within 0.13 meV per atom in nine of ten, but about one magnetic run in fifty ended in another state."}, "notes": ["A learned potential took the relaxation's first steps, and DFT finished it. No distortion of lower symmetry was looked for, except any that an order of spins or orbitals brings, so the crystal may be unstable against one.", "The hull is built from a list of measured and predicted phases of these elements, in the same method. Most of those were relaxed by a learned potential and then loosely by DFT, which in a few left the potential's cell as it was.", "In our tests the cohesive energies of 22 transition metals missed by 0.4 eV per atom on average, and a compound carries its elements' errors in proportion.", "The states at the Fermi level are averaged over about 0.1 eV.", "The formation energy is relative to ω-Zr (lower in r²SCAN than its usual form), ferromagnetic fcc Co (lower in r²SCAN than its usual form) and fcc Cu.", "Our list of phases has no other structure of this formula, so none was compared.", "r²SCAN puts the magnetic metals Cr, Fe and Co too low in energy beside many of their compounds, so one that has been made can seem unstable, most of all where that element is among its competing phases. In our tests, the formation energies of CoSb, Co₂P, Zr₂Co, HfCo₂, FeGe, FeSi and Cr₃Si lay about 0.1 to 0.2 eV per atom above measured ones, but those of Pt's alloys with Cr or Fe (CrPt₃, FePt, FePt₃ and Fe₃Pt) lay about as far below.", "r²SCAN can give a metal moments that are too large, or that the real one lacks, and can choose the wrong order."], "structure": {"cell": {"a": 4.876, "c": 8.329}, "sites": [["Zr", "4f", "1/3", "2/3", 0.0696], ["Co", "6h", 0.8302, 0.6604, 0.25], ["Cu", "2a", 0, 0, 0]], "relaxed_in": "r²SCAN", "before_relaxation": {"source": "a calculated one from the Alexandria database", "space_group": "P6_3/mmc", "cell": {"a": 4.958, "c": 7.992}, "sites": [["Zr", "4f", "1/3", "2/3", 0.0641], ["Co", "6h", 0.8297, 0.6594, 0.25], ["Cu", "2a", 0, 0, 0]]}}, "values": {"formation_energy_eV_per_atom": -0.193, "energy_above_hull_meV_per_atom": 61, "cohesive_energy_eV_per_atom": 5.1, "band_gap_eV": 0.0, "states_at_fermi_level_per_eV_per_atom": 1.01, "unenhanced_sommerfeld_coefficient_mJ_per_K2_per_mol_of_atoms": 2.37, "density_g_per_cm3": 8.19, "volume_Å3_per_atom": 14.29, "magnetic_order": "ferromagnetic", "kind_of_order_is_decided_in_this_method": true, "net_moment_μB_per_formula_unit": 3.42, "dimensions_of_bonding": 3, "is_polar": false, "nearest_neighbours_Å": {"Co–Co": 2.39, "Co–Cu": 2.53, "Zr–Co": 2.86}, "neighbours": {"Zr": "9 Co (6 at 2.86 and 3 at 3.00 Å), 3 Cu at 2.87 Å and 4 Zr (1 at 3.01 and 3 at 3.04 Å)", "Co": "4 Co (2 at 2.39 and 2 at 2.48 Å), 2 Cu at 2.53 Å and 6 Zr (4 at 2.86 and 2 at 3.00 Å) [icosahedron]", "Cu": "6 Co at 2.53 Å and 6 Zr at 2.87 Å [icosahedron]"}, "lowest_mixture_of_other_formulas": [{"formula": "ZrCo", "space_group": "Pm-3m", "share_of_atoms": 0.412, "formation_energy_eV_per_atom": -0.318, "structure_is_from": "the Materials Project"}, {"formula": "Zr2Co3Cu4", "space_group": "Fmmm", "share_of_atoms": 0.375, "formation_energy_eV_per_atom": -0.216, "structure_is_by_analogy": true}, {"formula": "Zr6Co23", "space_group": "Fm-3m", "share_of_atoms": 0.213, "formation_energy_eV_per_atom": -0.195, "structure_is_from": "the Materials Project"}], "energy_above_that_mixture_meV_per_atom": 61}, "run_times": {"relaxation_and_ground_state": ["The learned potential PET-OMat, first guess at the structure, which DFT may not use (12 atoms): 10 s on 4 vCPUs (AMD EPYC).", "r²SCAN single point, 2 runs (12 atoms, spin-polarised): 15 s (75 k-points) and 27 s (245 k-points, light settings) on 4 vCPUs (AMD EPYC).", "r²SCAN relaxation, 5 runs (spin-polarised): from 16 s (12 atoms, 320 k-points, 6 steps) to 66 s (12 atoms, 320 k-points, 10 steps) on 16 vCPUs (AMD EPYC), summing to 3.5 min.", "r²SCAN single point, 10 runs (12 atoms, light settings): from 11 s (245 k-points) to 64 s (245 k-points, spin-polarised) on 4 vCPUs, summing to 5.5 min.", "r²SCAN single point, 9 runs (spin-polarised): from 8 s (12 atoms, 600 k-points) to 1.9 min (24 atoms, 160 k-points, light settings) on 16 vCPUs, summing to 6.8 min.", "r²SCAN single point with band energies (12 atoms, 600 k-points, bands at 128 k-points, spin-polarised): 16 s on 16 vCPUs (AMD EPYC).", "Together these used 3.2 vCPU-hours."]}}